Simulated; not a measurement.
{"formula": "Ca3PN", "space_group": "Pm-3m", "property": "refractive index and optical absorption", "method": {"name": "r²SCAN by independent particles, moved to HSE06's gap, without excitons, local fields, phonons or spin–orbit coupling", "program": "dft", "known_error": "In our tests on 54 crystals with direct gaps over 1.2 eV, it missed the refractive index measured below the gap by 3% on average, while Abbe numbers were about a quarter too high, and absorption near the edge was often only half the measured."}, "notes": ["The onsets share the error of HSE06's gap. In our tests on 150 semiconductors to which it gave 1 to 4 eV, HSE06 missed the measured gap by 0.3 eV on average, and was up to about 1 eV too narrow in ionic ones.", "The remaining notes are on the crystal's structure and ground state.", "A real form can lie above another if it is made at high pressure or temperature. DFT can also misrank two forms, as r²SCAN puts rutile above anatase, and hcp Co above bcc.", "The gap in r²SCAN is typically 20 to 30% too narrow, by our tests."], "caution": "Some of these results are doubtful; see the notes after them.", "structure": {"cell": {"a": 4.699}, "sites": [["Ca", "3c", 0, 0.5, 0.5], ["P", "1a", 0, 0, 0], ["N", "1b", 0.5, 0.5, 0.5]], "relaxed_in": "r²SCAN", "starting_structure": "a calculated one from the Materials Project"}, "values": {"refractive_index_at_long_wavelengths": 2.62, "electronic_permittivity": 6.84, "refractive_index_at_589_nm": 2.93, "abbe_number": null, "onset_of_direct_absorption_at_1_per_μm_eV": 1.66, "onset_above_band_gap_eV": 0.04, "onset_of_direct_absorption_at_10_per_μm_eV": 2.69, "direct_absorption_at_589_nm_per_μm": 3.2, "efficiency_of_an_ideal_solar_cell_0.5_μm_thick_by_direct_absorption_percent": 27.5}, "ground_state": {"method": "r²SCAN", "program": "dft", "energy_above_hull_meV_per_atom": 28, "magnetic_order": "none"}, "notes_on_the_results": {"notes": ["Every transition is moved up by 0.48 eV, which makes the least direct gap 1.63 eV, as in HSE06. That is also its band gap.", "The transition across r²SCAN's least direct gap, at Γ, is allowed: its Kane energy 2|p|²/m is 1.1 eV, as a mean over polarisations. Several states lie at each end, and the Kane energy is summed over those at one end.", "Up to 9 eV, the mean ε₂, smoothed, has peaks of 17 at 5.4 eV and 3.9 at 7.3 eV.", "Light of 589 nm lies above the direct gap, so the index there is the real part of a complex one, which we haven't tested and which can change fast with the wavelength. The index rises by 0.2706 from 656 to 486 nm, for an Abbe number of 7.1, which doesn't count, since the crystal absorbs at or near those wavelengths.", "Sunlight (AM1.5G) offers 24.7 mA/cm² above the band gap of 1.63 eV, of which a film 500 nm thick on a mirror, with no reflection at its front, absorbs 22.6. With only the radiative loss of a perfect absorber with that gap, a film's efficiency would be 27.5%.", "The remaining notes are on the crystal's structure and ground state.", "The crystal lies 28 meV per atom above another structure of this formula, one built by analogy with a form of Ca₃AsN, in space group Pnma."]}, "run_times": {"this_property": ["HSE06 single point (5 atoms, 128 k-points): 5 s on 16 vCPUs (AMD EPYC).", "r²SCAN single point with independent-particle optics, 2 runs (5 atoms, 256 k-points): 3 s (1 k-point for the optics, 23 empty bands) and 11 s (36 empty bands) on 4 vCPUs (AMD EPYC).", "Together these used 2.3 vCPU-minutes."]}}